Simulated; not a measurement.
{"formula": "KHgRuBr6", "space_group": "P312", "property": "effective masses", "method": {"name": "r²SCAN+rVV10 without spin–orbit coupling or phonons, as the bare bands' conductivity masses, averaged over each edge's carriers at 300 K", "program": "The DFT code and BoltzTraP2 26.3.1"}, "notes": ["A carrier's mass is the harmonic mean over directions.", "The distance to the next band is the least at one k-point, among the states within 0.1 eV of the edge.", "The masses are averaged over magnetic domains.", "Spin–orbit coupling on its heavy atoms can change the masses markedly.", "The moments are held in their order, which a real crystal may have lost at 300 K. Another order, even of nearly the same energy, can halve or double a heavy mass.", "The remaining notes are on the crystal's structure and ground state.", "Without a U, the gap in r²SCAN+rVV10 of a compound with moments on an open d shell can be several times too narrow.", "The magnetic orders were compared without spin–orbit coupling, which is strong on Ru, and can change which is lowest.", "r²SCAN+rVV10 can choose the wrong magnetic order, or give one to a crystal that really has none."], "caution": "Some of these results are doubtful; see the notes after them.", "values": {"electron_mass_mₑ": 3.2, "electron_masses_by_direction_mₑ": {"in the ab plane": 2.4, "along c": 7.9}, "electron_density_of_states_mass_mₑ": 2.7, "effective_density_of_conduction_states_at_300_K_per_cm3": 1.1e+20, "distance_to_the_next_conduction_band_of_its_spin_eV": 1.33, "hole_mass_mₑ": 5.7, "hole_masses_by_direction_mₑ": {"in the ab plane": 4.5, "along c": 12}, "hole_density_of_states_mass_mₑ": 6.2, "effective_density_of_valence_states_at_300_K_per_cm3": 3.9e+20, "distance_to_the_next_valence_band_of_its_spin_eV": 0.06}, "structure": {"cell": {"a": 6.978, "c": 6.809}, "sites": [["K", "1a", 0, 0, 0], ["Hg", "1d", "1/3", "2/3", 0.5], ["Ru", "1f", "2/3", "1/3", 0.5], ["Br", "6l", 0.3782, 0.0344, 0.2881]], "relaxed_in": "r²SCAN+rVV10", "starting_structure": "a calculated one from the Alexandria database"}, "ground_state": {"method": "r²SCAN+rVV10", "program": "dft", "energy_above_hull_meV_per_atom": 54, "magnetic_order": "antiferromagnetic"}, "notes_on_the_results": {"notes": ["The gap of these bands, 0.37 eV, is well under HSE06's, 1.67, so their edges may be other states than the real ones, or have other shapes.", "The magnetic cell is twice as large as the crystal's primitive cell. That folds the bands, so the next band can be the same one, brought from another wavevector."], "on_the_method": {"known_error": "We have no test on magnets or on bands as narrow as its electrons' and holes', whose masses depend strongly on the functional, and whose real carriers often hop as small polarons."}}, "run_times": {"this_property": ["r²SCAN+rVV10 single point with band energies, 5 runs (18 atoms, 192 k-points, spin-polarised): from 91 s (bands at 33 k-points) to 4.4 min (bands at 320 k-points) on 16 vCPUs (Intel Xeon), summing to 15 min.", "BoltzTraP2, band interpolation and Boltzmann transport (18 atoms, 10 bands, 243 irreducible k-points): 4 s on 4 vCPUs (AMD EPYC).", "Together these used 4.1 vCPU-hours."]}}